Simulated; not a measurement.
{"formula": "Y5GeSe4", "space_group": "Immm", "property": "plasma frequency and Fermi velocity", "method": {"name": "r²SCAN", "program": "The DFT code and BoltzTraP2 26.3.1", "known_error": "In our tests on 28 metals, its plasma frequencies missed the measured ones by 13% in the median and were mostly too high, most of all in the magnets Fe and FeSn, at 1.7 and 2.6 times the measured."}, "notes": ["BoltzTraP2 interpolated the bands from 410 irreducible k-points. The sums over the Fermi surface are at 300 K, without spin–orbit coupling. The plasma frequency is Drude's, unscreened. All electrons are taken to have one mean free path λ, which isn't calculated. Correlations that make electrons heavier are left out.", "The remaining notes are on the crystal's structure and ground state.", "Another structure of this formula, one from Alexandria in space group I4/m, lies 19 meV per atom below the crystal."], "values": {"plasma_frequency_eV": 4.36, "rms_fermi_velocity_1e5_m_per_s": 6.96, "resistivity_times_mean_free_path_1e-16_ohm_m2": 18.7, "lowest_plasma_frequency_eV": 3.86, "highest_plasma_frequency_eV": 5.12, "resistivity_times_mean_free_path_along_best_axis_1e-16_ohm_m2": 14.5, "resistivity_times_mean_free_path_along_worst_axis_1e-16_ohm_m2": 23.0}, "structure": {"cell": {"a": 4.105, "b": 5.777, "c": 20.497}, "sites": [["Y", "2a", 0, 0, 0], ["Y", "4i", 0, 0, 0.2007], ["Y", "4i", 0, 0, 0.4046], ["Ge", "2d", 0.5, 0, 0.5], ["Se", "4j", 0.5, 0, 0.1018], ["Se", "4j", 0.5, 0, 0.3003]], "relaxed_in": "r²SCAN", "starting_structure": "a calculated one from the Alexandria database"}, "ground_state": {"method": "r²SCAN", "program": "dft", "energy_above_hull_meV_per_atom": 19, "magnetic_order": "none"}, "notes_on_the_results": {"notes": ["The plasma frequency is 5.12 eV along b, 3.98 along a and 3.86 along c, with a root mean square of 4.36. On their own k-mesh, these sums have 0.36 states per eV and atom at the Fermi level.", "The resistivity times λ is 14.5 × 10⁻¹⁶ Ω m² along b, 21.0 along a and 23.0 along c, with a harmonic mean of 18.7."]}, "run_times": {"this_property": ["r²SCAN single point with band energies, 5 runs (10 atoms, 240 k-points): from 10 s (bands at 65 k-points) to 24 s (bands at 320 k-points) on 16 vCPUs (AMD EPYC), summing to 85 s.", "BoltzTraP2, band interpolation and Boltzmann transport, 3 runs (10 atoms, 6 bands): from 6 s (410 irreducible k-points) to 7 s (176 irreducible k-points) on 4 vCPUs (AMD EPYC), summing to 20 s.", "Together these used 24 vCPU-minutes."]}}